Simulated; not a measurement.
{"series": "Permittivity and gap: perovskite ATiO₃ with 1 Ga for Ti and 1 F for O in 8 formula units, in the lowest arrangement found, stress-free", "what_changes": "A", "about": "These values are gathered from the members' own records, and the series may have further members that aren't given here. A pair of members is compared in the methods that have both. The methods disagree on it if two put it in opposite orders, each by more than any stated margin, and it's otherwise too close to tell if one is within that margin. Signs are counted likewise. A percentage is null where the mean size is within the margin. Agreement between methods doesn't show that they're right.", "quantities": [{"quantity": "1000 over the mean static permittivity", "methods_and_checks": [{"for": ["Ba"], "about": "DFT in VASP at 0 K, in small ordered cells, from structures that the learned potential PET-MAD proposed. Each functional has its own relaxations. A ferroelectric cell's permittivity is that of one frozen domain. So a dopant or strain that makes it more polar can lower it here, and yet raise it at room temperature, by bringing the Curie point nearer. No such permittivity has a check against measurements. Of the checks against measurements that bear on such cells, r²SCAN+rVV10 passed 2 and missed 3, as the members' records say. It missed the check of changes with doping and alloying. A doped cell is one arrangement in one shape of cell, either of which can decide the sign of a change."}, {"for": ["Ca"], "about": "DFT in VASP at 0 K, in small ordered cells, from structures that the learned potential PET-MAD proposed. Each functional has its own relaxations. A ferroelectric cell's permittivity is that of one frozen domain. So a dopant or strain that makes it more polar can lower it here, and yet raise it at room temperature, by bringing the Curie point nearer. No such permittivity has a check against measurements. Of the checks against measurements that bear on such cells, r²SCAN+rVV10 passed 2 and missed 3, as the members' records say. It missed the check of changes with doping and alloying. A doped cell is one arrangement in one shape of cell, either of which can decide the sign of a change. Undoped CaTiO₃'s permittivity in r²SCAN+rVV10 is about 290 to 590 along its axes, against a measured 170 at room temperature (quoted by Železný and others)."}, {"for": ["Sr"], "about": "DFT in VASP at 0 K, in small ordered cells, from structures that the learned potential PET-MAD proposed. Each functional has its own relaxations. A ferroelectric cell's permittivity is that of one frozen domain. So a dopant or strain that makes it more polar can lower it here, and yet raise it at room temperature, by bringing the Curie point nearer. No such permittivity has a check against measurements. Of the checks against measurements that bear on such cells, r²SCAN+rVV10 passed 2 and missed 3, as the members' records say. It missed the check of changes with doping and alloying. A doped cell is one arrangement in one shape of cell, either of which can decide the sign of a change. Undoped SrTiO₃ is slightly ferroelectric here in r²SCAN+rVV10 and PBEsol, but not in the LDA, so a change that undoes this can raise its permittivity. The real crystal isn't polar even when cold, because of its ions' quantum motion, which is left out here."}], "members": [{"member": "Ba", "note": "By formal charges, its ions' shifts give a polarisation in µC/cm² of 19.1 in r²SCAN+rVV10, 18.7 in PBEsol and 14.6 in the LDA. Its own record lists a doubt.", "r²SCAN+rVV10": 12.4, "PBEsol": 10.2, "LDA": 3.3}, {"member": "Ca", "note": "By formal charges, its ions' shifts give a polarisation in µC/cm² of 5.7 in r²SCAN+rVV10, 8 in PBEsol and 3 in the LDA. Its own record lists a doubt.", "r²SCAN+rVV10": 5.7, "PBEsol": 7.0, "LDA": 7.4}, {"member": "Sr", "note": "By formal charges, its ions' shifts give a polarisation in µC/cm² of 9.2 in r²SCAN+rVV10, 11.2 in PBEsol and 6 in the LDA. Its own record lists a doubt.", "r²SCAN+rVV10": 5.0, "PBEsol": 4.3, "LDA": 5.9}], "agreement": {"margin": 0.3, "all methods": {"on_each_member's_sign": {"agree": 3, "disagree": 0}, "on_each_pair's_order": {"agree": 1, "disagree": 2}}, "PBEsol against r²SCAN+rVV10": {"on_each_member's_sign": {"agree": 3, "disagree": 0}, "on_each_pair's_order": {"agree": 3, "disagree": 0}, "mean_difference": -0.533, "mean_absolute_difference_as_percent_of_the_mean_size": 18.2, "mean_absolute_difference_in_changes_between_members_as_percent_of_their_mean_size": 47.3}, "LDA against r²SCAN+rVV10": {"on_each_member's_sign": {"agree": 3, "disagree": 0}, "on_each_pair's_order": {"agree": 1, "disagree": 2}, "mean_difference": -2.17, "mean_absolute_difference_as_percent_of_the_mean_size": 50.6, "mean_absolute_difference_in_changes_between_members_as_percent_of_their_mean_size": 145.9}}}, {"quantity": "the permittivity between fields of ±1 MV/cm along the most polarisable axis", "methods_and_checks": ["DFT in VASP at 0 K, in small ordered cells, from structures that the learned potential PET-MAD proposed. Each functional has its own relaxations. Of the checks against measurements that bear on such cells, r²SCAN+rVV10 passed none and missed 1, as the members' records say. A doped cell is one arrangement in one shape of cell, either of which can decide the sign of a change."], "members": [{"member": "Ba", "note": "The field switches it in every functional. Its own record lists a doubt.", "r²SCAN+rVV10": 181.0, "PBEsol": 179.0, "LDA": 157.0}, {"member": "Ca", "note": "Its own record lists a doubt.", "r²SCAN+rVV10": 126.0, "PBEsol": 135.0, "LDA": 99.8}, {"member": "Sr", "note": "Its own record lists a doubt.", "r²SCAN+rVV10": 143.0, "PBEsol": 156.0, "LDA": 117.0}], "agreement": {"margin": 4.7, "all methods": {"on_each_member's_sign": {"agree": 3, "disagree": 0}, "on_each_pair's_order": {"agree": 3, "disagree": 0}}, "PBEsol against r²SCAN+rVV10": {"on_each_member's_sign": {"agree": 3, "disagree": 0}, "on_each_pair's_order": {"agree": 3, "disagree": 0}, "mean_difference": 6.67, "mean_absolute_difference_as_percent_of_the_mean_size": 5.3, "mean_absolute_difference_in_changes_between_members_as_percent_of_their_mean_size": 27.3}, "LDA against r²SCAN+rVV10": {"on_each_member's_sign": {"agree": 3, "disagree": 0}, "on_each_pair's_order": {"agree": 3, "disagree": 0}, "mean_difference": -25.4, "mean_absolute_difference_as_percent_of_the_mean_size": 16.9, "mean_absolute_difference_in_changes_between_members_as_percent_of_their_mean_size": 4.0}}}, {"quantity": "the gap, in eV", "methods_and_checks": ["DFT in VASP at 0 K, in small ordered cells, from structures that the learned potential PET-MAD proposed. Each functional has its own relaxations, but for the hybrids and any G₀W₀, which are on the r²SCAN+rVV10 structures. Of the checks against measurements that bear on such cells, HSE06 passed 1 and missed none, as the members' records say. A doped cell is one arrangement in one shape of cell, either of which can decide the sign of a change."], "members": [{"member": "Ba", "note": "Its own record lists a doubt.", "r²SCAN+rVV10": 2.39, "PBEsol": 2.0, "LDA": 1.81, "HSE06": 3.53, "dielectric-dependent hybrid": 3.59}, {"member": "Ca", "note": "Its own record lists a doubt.", "r²SCAN+rVV10": 2.82, "PBEsol": 2.49, "LDA": 2.46, "HSE06": 4.0, "dielectric-dependent hybrid": 4.03}, {"member": "Sr", "note": "Its own record lists a doubt.", "r²SCAN+rVV10": 2.27, "PBEsol": 1.91, "LDA": 1.91, "HSE06": 3.4, "dielectric-dependent hybrid": 3.45}], "agreement": {"margin": 0.02, "all methods": {"on_each_member's_sign": {"agree": 3, "disagree": 0}, "on_each_pair's_order": {"agree": 2, "disagree": 1}}, "PBEsol against r²SCAN+rVV10": {"on_each_member's_sign": {"agree": 3, "disagree": 0}, "on_each_pair's_order": {"agree": 3, "disagree": 0}, "mean_difference": -0.36, "mean_absolute_difference_as_percent_of_the_mean_size": 14.4, "mean_absolute_difference_in_changes_between_members_as_percent_of_their_mean_size": 10.9}, "LDA against r²SCAN+rVV10": {"on_each_member's_sign": {"agree": 3, "disagree": 0}, "on_each_pair's_order": {"agree": 2, "disagree": 1}, "mean_difference": -0.433, "mean_absolute_difference_as_percent_of_the_mean_size": 17.4, "mean_absolute_difference_in_changes_between_members_as_percent_of_their_mean_size": 40.0}, "HSE06 against r²SCAN+rVV10": {"on_each_member's_sign": {"agree": 3, "disagree": 0}, "on_each_pair's_order": {"agree": 3, "disagree": 0}, "mean_difference": 1.15, "mean_absolute_difference_as_percent_of_the_mean_size": 46.1, "mean_absolute_difference_in_changes_between_members_as_percent_of_their_mean_size": 9.1}, "dielectric-dependent hybrid against r²SCAN+rVV10": {"on_each_member's_sign": {"agree": 3, "disagree": 0}, "on_each_pair's_order": {"agree": 3, "disagree": 0}, "mean_difference": 1.2, "mean_absolute_difference_as_percent_of_the_mean_size": 48.0, "mean_absolute_difference_in_changes_between_members_as_percent_of_their_mean_size": 5.5}}}]}